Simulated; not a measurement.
{"series": "WO2F2* → WOF2* + O*, on the clean faces of conductors", "what_changes": "the face", "about": "These values are gathered from the members' own records, and the series may have further members that aren't given here. A pair of members is compared in the methods that have both. The methods disagree on it if two put it in opposite orders, each by more than any stated margin, and it's otherwise too close to tell if one is within that margin. Signs are counted likewise. A percentage is null where the mean size is within the margin. Agreement between methods doesn't show that they're right.", "quantities": [{"quantity": "the reaction's energy, in eV", "methods_and_checks": ["Plane-wave PAW DFT. rev-vdW-DF2 made the structures and vibrations, from starts that learned potentials proposed, and r²SCAN+rVV10, optB88-vdW and RPBE are single points on those structures. optB88-vdW is close kin to rev-vdW-DF2, so their agreement shows little, and RPBE has no dispersion, so it binds large fragments too weakly. A star marks what is adsorbed. Each fragment is alone in its cell on a clean face, where a film that grows is crowded and rough. Energies are electronic, with no zero-point energy unless they say so. Against 9 binding energies of H, O and small molecules on Ru, Rh and Ir, derived from measurements, the mean absolute error was 0.33 eV (29% of the mean size) in rev-vdW-DF2, 0.49 (43%) in r²SCAN+rVV10, 0.33 (29%) in optB88-vdW and 0.29 (25%) in RPBE. In rev-vdW-DF2, all of them were too strong. RPBE's error is mostly that of NH₃ and two alkanes, which it binds too weakly or not at all. In rev-vdW-DF2, 7 differences between them of over 0.2 eV (0.61 on average) were 25% off, and 100% had the right sign. So rev-vdW-DF2 missed our pass mark (0.2 eV and 25%, with differences under 50% off and 85% right in sign). Trends between faces are barely tested. No measured case had a halogen, a precursor or a large ligand, or was on Mo or a compound. In all 26 whole reactions that were checked against tabulated enthalpies (of metal halides, carbonyls and RuO₄), all four methods put the way from the gaseous precursor to the film too far uphill, by a mean 1.6 to 1.9 eV a molecule (47% to 57% of the mean size). Their spread doesn't show this error, and how it's shared among the steps is unknown."], "members": [{"member": "W(110)", "rev-vdW-DF2": -0.53, "r²SCAN+rVV10": -0.55, "optB88-vdW": -0.56, "RPBE": -0.66}, {"member": "tetragonal WSi₂(112)", "note": "O* moves distant atoms of the slab by up to 0.49 Å, so its energy may include a change of the face itself.", "rev-vdW-DF2": 0.82, "r²SCAN+rVV10": 0.69, "optB88-vdW": 0.87, "RPBE": 1.03}], "agreement": {"margin": 0.05, "all methods but RPBE": {"on_each_member's_sign": {"agree": 2, "disagree": 0}, "on_each_pair's_order": {"agree": 1, "disagree": 0}}, "all methods": {"on_each_member's_sign": {"agree": 2, "disagree": 0}, "on_each_pair's_order": {"agree": 1, "disagree": 0}}, "r²SCAN+rVV10 against rev-vdW-DF2": {"on_each_member's_sign": {"agree": 2, "disagree": 0}, "on_each_pair's_order": {"agree": 1, "disagree": 0}, "mean_difference": -0.075, "mean_absolute_difference_as_percent_of_the_mean_size": 11.1, "mean_absolute_difference_in_changes_between_members_as_percent_of_their_mean_size": 8.1}, "optB88-vdW against rev-vdW-DF2": {"on_each_member's_sign": {"agree": 2, "disagree": 0}, "on_each_pair's_order": {"agree": 1, "disagree": 0}, "mean_difference": 0.01, "mean_absolute_difference_as_percent_of_the_mean_size": 5.9, "mean_absolute_difference_in_changes_between_members_as_percent_of_their_mean_size": 5.9}, "RPBE against rev-vdW-DF2": {"on_each_member's_sign": {"agree": 2, "disagree": 0}, "on_each_pair's_order": {"agree": 1, "disagree": 0}, "mean_difference": 0.04, "mean_absolute_difference_as_percent_of_the_mean_size": 25.2, "mean_absolute_difference_in_changes_between_members_as_percent_of_their_mean_size": 25.2}}}, {"quantity": "the barrier, as the rise from the reactants to the highest of them, the top and the products, in eV", "methods_and_checks": ["Plane-wave PAW DFT. rev-vdW-DF2 made the structures and vibrations, from starts that learned potentials proposed, and r²SCAN+rVV10, optB88-vdW and RPBE are single points on those structures. optB88-vdW is close kin to rev-vdW-DF2, so their agreement shows little, and RPBE has no dispersion, so it binds large fragments too weakly. A star marks what is adsorbed. Each fragment is alone in its cell on a clean face, where a film that grows is crowded and rough. Energies are electronic, with no zero-point energy unless they say so. Against 15 barriers of small molecules on Ru, Rh, Ir and NiAl, derived from measurements (three are those of functionals that match molecular beams, one of them RPBE), the mean absolute error was 0.41 eV (46% of the mean size) in rev-vdW-DF2, 0.50 (55%) in r²SCAN+rVV10, 0.35 (39%) in optB88-vdW and 0.16 (18%) in RPBE. On average rev-vdW-DF2 put the 7 from the gas 0.56 eV (77%) too low, the 5 splittings on the surface 0.29 eV (31%) too low and the 3 recombinations 0.28 eV (22%) too high. In rev-vdW-DF2, 29 differences between them of over 0.2 eV (0.87 on average) were 58% off, and 86% had the right sign. So rev-vdW-DF2 missed our pass mark (0.2 eV and 25%, with differences under 50% off and 85% right in sign). RPBE met it. Trends between faces are barely tested. No measured case had a halogen, a precursor or a large ligand, or was on Mo or a silicide. In all 26 whole reactions that were checked against tabulated enthalpies (of metal halides, carbonyls and RuO₄), all four methods put the way from the gaseous precursor to the film too far uphill, by a mean 1.6 to 1.9 eV a molecule (47% to 57% of the mean size). Their spread doesn't show this error, and how it's shared among the steps is unknown."], "members": [{"member": "W(110)", "rev-vdW-DF2": 0.27, "r²SCAN+rVV10": 0.26, "optB88-vdW": 0.24, "RPBE": 0.12}, {"member": "tetragonal WSi₂(112)", "note": "O* moves distant atoms of the slab by up to 0.49 Å, so its energy may include a change of the face itself.", "rev-vdW-DF2": 1.23, "r²SCAN+rVV10": 1.32, "optB88-vdW": 1.17, "RPBE": 1.38}], "agreement": {"margin": 0.05, "all methods but RPBE": {"on_each_member's_sign": {"agree": 2, "disagree": 0}, "on_each_pair's_order": {"agree": 1, "disagree": 0}}, "all methods": {"on_each_member's_sign": {"agree": 2, "disagree": 0}, "on_each_pair's_order": {"agree": 1, "disagree": 0}}, "r²SCAN+rVV10 against rev-vdW-DF2": {"on_each_member's_sign": {"agree": 2, "disagree": 0}, "on_each_pair's_order": {"agree": 1, "disagree": 0}, "mean_difference": 0.04, "mean_absolute_difference_as_percent_of_the_mean_size": 6.7, "mean_absolute_difference_in_changes_between_members_as_percent_of_their_mean_size": 10.4}, "optB88-vdW against rev-vdW-DF2": {"on_each_member's_sign": {"agree": 2, "disagree": 0}, "on_each_pair's_order": {"agree": 1, "disagree": 0}, "mean_difference": -0.045, "mean_absolute_difference_as_percent_of_the_mean_size": 6.0, "mean_absolute_difference_in_changes_between_members_as_percent_of_their_mean_size": 3.1}, "RPBE against rev-vdW-DF2": {"on_each_member's_sign": {"agree": 2, "disagree": 0}, "on_each_pair's_order": {"agree": 1, "disagree": 0}, "mean_difference": 0.0, "mean_absolute_difference_as_percent_of_the_mean_size": 20.0, "mean_absolute_difference_in_changes_between_members_as_percent_of_their_mean_size": 31.2}}}]}